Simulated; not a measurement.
{"formula": "Cd3BeS4", "space_group": "P-43m", "property": "point defect", "of": {"defect": "F on S's site"}, "method": {"name": "r²SCAN supercell at one k-point, searched from several starting structures in PBEsol, corrected for its size, and set against HSE06's band edges", "program": "VASP 6.6.1, with our DFT code for the band edges and the permittivity, and pydefect 0.10.1 for the correction"}, "notes": ["The remaining notes are on the crystal's structure and ground state.", "The gap in r²SCAN is typically 20 to 30% too narrow, by our tests."], "caution": "Some of these results are doubtful; see the notes after them.", "structure": {"cell": {"a": 5.616}, "sites": [["Cd", "3c", 0, 0.5, 0.5], ["Be", "1a", 0, 0, 0], ["S", "4e", 0.2216, 0.2216, 0.2216]], "relaxed_in": "r²SCAN", "starting_structure": "a calculated one from the Alexandria database"}, "values": {"host_band_gap_eV": 2.76, "stable_charges": [1, -1], "transition_levels": [{"charges": "+1/-1", "above_valence_band_eV": 1.75, "below_conduction_band_eV": 1.01}], "formation_energy_with_fermi_level_at_valence_band_top_eV": {"+1": -0.19, "-1": 3.3}, "formation_energy_with_fermi_level_in_mid_gap_eV": 1.18, "growth_for_these_energies": {"favours_the_defect": "most", "chemical_potentials_from_elements_at_0_K_eV": {"F": -4.84, "S": -1.62}, "in_equilibrium_with": ["the phases into which the crystal would decompose, in its place", "elemental Cd", "solid BeS from the Materials Project", "solid CdS from the Materials Project", "solid BeF₂ from the Materials Project"]}}, "ground_state": {"method": "r²SCAN", "program": "our DFT code", "energy_above_hull_meV_per_atom": 51, "magnetic_order": "none"}, "notes_on_the_results": {"notes": ["Charges from +1 to −3 were calculated, in a supercell of 48 atoms whose images lie 9.7 Å apart. There, at one mean-value k-point, away from Γ, VASP relaxed 20 defect structures with PBEsol, and then, with r²SCAN, the best at each charge that the defect held. A relaxation stops, often at its first step in the second functional, once it is predicted to gain under 4 meV more in the first or 8 meV in the second, and that gain is counted. One that runs out of steps may have up to 50 meV left. The size correction (after Kumagai and Oba) uses a static permittivity of 9.0.", "Aligned by the mean electrostatic potential, HSE06's valence-band top lies 0.42 eV below r²SCAN's, and its conduction-band bottom 0.16 eV above r²SCAN's, whose gap is 2.18 eV with the supercell's settings. Unless it is said below, a deep level stays put while those edges move, so its depth changes by that edge's shift.", "The level (+1/−1) takes more than one electron at once (negative U), and there the charge 0 lies 0.17 eV higher with its electron self-trapped (and its self-interaction taken out).", "At a charge of +1, it has 1 Be at 1.49 Å, where S had 1 Be at 2.16 Å and 3 Cd at 2.54 Å (of which 3 Cd are now 3.05 to 3.11 Å away), and lies 0.5 Å off the site. At a charge of −1, it has 1 Be at 1.48 Å and 1 Cd at 2.72 Å, where S had 1 Be at 2.16 Å and 3 Cd at 2.54 Å (of which 2 Cd are now 2.74 Å away), and lies 0.9 Å off the site.", "These energies put the crystal 51 meV per atom above its competing phases of other formulas, so it is taken as level with them, which narrows the chemical potentials' range or fixes them.", "The following capture's numbers are only for information, and aren't settled, since one of its two states is never stable. At a charge of 0 the defect can capture a hole from the valence-band top, which frees 1.92 eV. The atoms then move, by 10.9 amu^½ Å in mass-weighted distance, and give 1.17 eV to phonons, so the emission peaks at 0.75 eV. Of that relaxation, 0.14 eV is the correction for the cell's size, mostly for the ions' polarisation beyond it. The motion and its forces are only those within the cell. By the forces that set off that motion, the phonons' mean energy is 27 meV, and so the Huang–Rhys factor is 43. That makes the band 0.42 eV wide at half its height in the cold, and 0.61 eV at 300 K. The two states' parabolas cross 0.12 eV up, which is the classical barrier to capture without light. Any error in HSE06's gap passes into these energies. This capture is at the level (+1/0), 1.92 eV above the valence-band top and 0.84 eV below the conduction-band bottom. That isn't among the levels above, since the state at a charge of 0 misses being stable by 0.17 eV where it comes nearest. In that state the electron traps itself. 22% of its orbital is on one Cd, with 17% in all on two more Cd, 14% in all on two S and 6% on one F, up to 4.5 Å away. The first Cd's 3 bonds to S, of 2.46 to 2.49 Å, lengthen by between 0.16 and 0.22 Å. The Cd moves 0.77 Å relative to those neighbours. Of the atoms that hold it, two Cd close from 4.46 to 3.38 Å.", "With the Fermi level at the valence-band top, the formation energy is 1.72 eV at a charge of 0, 7.23 eV at −2 and 10.26 eV at −3. By these runs those charges are never stable, and in a larger cell the defect may not keep −2 and −3.", "F₂ is taken as no richer than at 1000 K and 1 bar, and all else is at 0 K. With the Fermi level less than 0.19 eV above the valence-band top its energy is below zero, so it would form until it had pushed the Fermi level back. No growth is in equilibrium with so unstable a crystal. Its own atoms' chemical potentials are on average 0.05 eV higher than those that are used, and one element's may be many times that, which would shift the formation energies, but not the levels.", "Only the nearest neighbours are listed, so longer bonds may be left out. HSE06 often makes so wide a gap too narrow, by a few tenths of an eV or, in the widest, by over 2 eV, so levels may lie further from one edge or both than is given, and one just inside the true gap may be missed. The edges' error also passes into the formation energies of charged states, and of those with a shallow or localised carrier."], "on_the_method": {"known_error": "Twenty donors' levels were 0.15 eV from measured ones on average, but the seven deeper than 0.1 eV were 0.4 off and the worst 1.4; formation energies were 0.5 eV off for Schottky and Frenkel pairs, nearly all in halides, and a like calculation of neutral oxygen vacancies was 0.8 eV off."}}, "run_times": {"this_property": ["Our DFT code, r²SCAN single point (8 atoms, 54 k-points): 6 s on 4 vCPUs (AMD EPYC).", "Our DFT code, HSE06 single point with band energies (8 atoms, 54 k-points, bands at 2 k-points): 23 s on 16 vCPUs (AMD EPYC).", "Our DFT code, r²SCAN single point with band energies (8 atoms, 5×5×5 k-mesh, bands at 4 k-points): 6 s on 4 vCPUs (AMD EPYC).", "Our DFT code, r²SCAN DFPT Γ-point phonons, permittivity and Born charges with their ground state (8 atoms, 5×5×5 k-mesh, further k-points of its own for the field's response): 24 s on 16 vCPUs (AMD EPYC).", "pydefect, finite-size charge corrections, 25 runs: 2 to 3 s each on 4 vCPUs (AMD EPYC), summing to 52 s.", "Its runs, timed or not, include those on the perfect crystal, and any on an element, but not those behind its hull of competing phases."]}}